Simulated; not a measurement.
{"formula": "NaSn", "space_group": "I4_1/acd", "property": "spin–orbit splittings at the band edges", "method": {"name": "r²SCAN with spin–orbit coupling", "program": "dft", "known_error": "In our tests on 11 semiconductors with no atom heavier than tellurium, r²SCAN's split-off energies were typically 5% under the measured ones (in Carrier and Wei, arXiv:cond-mat/0403409), while its gaps are usually too narrow, and its spin splittings have had only one test against measurement (Sakano et al., arXiv:1205.3005)."}, "notes": ["The bands, and so the gap, were made self-consistent with spin–orbit coupling, with no atom moved.", "The crystal has an inversion, which with time reversal keeps every level twofold, so no band's spins are split.", "Coordinates of k are in the reciprocal axes of the conventional cell.", "The remaining notes are on the crystal's structure and ground state.", "A real form can lie above another if it is made at high pressure or temperature. DFT can also misrank two forms, as r²SCAN puts rutile above anatase, and hcp Co above bcc."], "caution": "The crystal's structure or ground state is in some doubt; see the notes after the results.", "values": {"r²SCAN_gap_without_the_coupling_eV": 0.69, "r²SCAN_gap_with_the_coupling_eV": 0.69, "valence_top_at": "zone-boundary point k = (0, 0, 1)", "conduction_bottom_at": "near k = (0.47, 0.47, 0)", "valence_spin_splitting_meV": 0, "valence_spin_splitting_coefficient_α_eV_Å": 0, "conduction_spin_splitting_meV": 0, "conduction_spin_splitting_coefficient_α_eV_Å": 0}, "structure": {"origin_choice": 2, "cell": {"a": 10.44, "c": 17.43}, "sites": [["Na", "16e", 0.1252, 0, 0.25], ["Na", "16f", 0.128, 0.378, 0.125], ["Sn", "32g", 0.07, 0.1253, 0.4357]], "relaxed_in": "r²SCAN", "starting_structure": "a measured one from the Crystallography Open Database"}, "ground_state": {"method": "r²SCAN", "program": "dft", "energy_above_hull_meV_per_atom": 8, "magnetic_order": "none"}, "notes_on_the_results": {"notes": ["Without the coupling, neither edge is a threefold level that lies clear of the other bands, so no split-off energy is given.", "The remaining notes are on the crystal's structure and ground state.", "The crystal lies 8 meV per atom above another structure of this formula, one from our own calculations in space group I4_1/a.", "At its size, the gap in r²SCAN is typically 20 to 40% too narrow, by our tests, and can be under half the real one."]}, "run_times": {"this_property": ["r²SCAN+SOC single point with band energies (32 atoms, 16 k-points, with a search for the band edges over many further k-points): 42 s on 16 vCPUs (AMD EPYC)."]}}